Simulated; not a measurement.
{"formula": "La2Pt3", "space_group": "Cmce", "property": "relaxed structure and formation energy", "method": {"name": "r²SCAN", "program": "our DFT code", "known_error": "On alloys and other crystals with few anions or none in our tests, it missed measured formation enthalpies by 0.05 eV per atom and volumes by 1.5% on average. Its competing phases and elements may have used any of our builds. Put on one zero, their energies agreed within 0.13 meV per atom in nine of ten, but about one magnetic run in fifty ended in another state."}, "notes": ["A learned potential took the relaxation's first steps, and DFT finished it. No distortion of lower symmetry was looked for, except any that an order of spins or orbitals brings, so the crystal may be unstable against one.", "The values with spin–orbit coupling rest on a further run, with no atom moved. All the others leave it out. In our tests on six compounds, our DFT code and VASP differed by 0.01 eV per atom on average in the coupling's effect on the formation energy.", "The hull is built from a list of measured and predicted phases of these elements, in the same method. Most of those were relaxed by a learned potential and then loosely by DFT, which in a few left the potential's cell as it was.", "In our tests the cohesive energies of 22 transition metals missed by 0.4 eV per atom on average, and a compound carries its elements' errors in proportion.", "The states at the Fermi level are averaged over about 0.1 eV.", "A label such as Pt1 counts that element's sites, in the structure's order.", "The formation energy is relative to double hcp La and fcc Pt."], "structure": {"cell": {"a": 5.598, "b": 9.366, "c": 8.653}, "sites": [["La", "8f", 0, 0.1577, 0.4065], ["Pt", "4a", 0, 0, 0], ["Pt", "8e", 0.25, 0.4034, 0.25]], "relaxed_in": "r²SCAN", "before_relaxation": {"source": "a calculated one from the Alexandria database", "space_group": "Cmce", "cell": {"a": 5.623, "b": 9.41, "c": 8.671}, "sites": [["La", "8f", 0, 0.1571, 0.4068], ["Pt", "4a", 0, 0, 0], ["Pt", "8e", 0.25, 0.402, 0.25]]}}, "values": {"formation_energy_eV_per_atom": -1.171, "energy_above_hull_meV_per_atom": 40, "cohesive_energy_eV_per_atom": 6.15, "band_gap_eV": 0.0, "states_at_fermi_level_per_eV_per_atom": 0.45, "unenhanced_sommerfeld_coefficient_mJ_per_K2_per_mol_of_atoms": 1.05, "density_g_per_cm3": 12.63, "volume_Å3_per_atom": 22.69, "magnetic_order": "none", "formation_energy_with_spin_orbit_eV_per_atom": -1.145, "band_gap_with_spin_orbit_eV": 0.0, "states_at_fermi_level_with_spin_orbit_per_eV_per_atom": 0.43, "dimensions_of_bonding": 3, "is_polar": false, "nearest_neighbours_Å": {"Pt–Pt": 2.73, "La–Pt": 3.01}, "neighbours": {"La": "10 Pt (9 at 3.01 to 3.33 and 1 at 3.82 Å) and 5 La (1 at 3.37, 2 at 3.67 and 2 at 3.90 Å)", "Pt1": "4 Pt at 2.73 Å and 8 La (4 at 3.27, 2 at 3.31 and 2 at 3.82 Å) [distorted icosahedron]", "Pt2": "4 Pt (2 at 2.73 and 2 at 2.80 Å) and 6 La (2 at 3.01, 2 at 3.08 and 2 at 3.33 Å)"}, "lowest_mixture_of_other_formulas": [{"formula": "La3Pt4", "space_group": "R-3", "share_of_atoms": 0.77, "formation_energy_eV_per_atom": -1.23, "structure_is_from": "the Materials Project"}, {"formula": "La7Pt16", "space_group": "I-42m", "share_of_atoms": 0.23, "formation_energy_eV_per_atom": -1.148, "structure_is_by_analogy": true}], "energy_above_that_mixture_meV_per_atom": 40}, "notes_on_the_results": {"notes": ["Another structure of this formula, one from Alexandria in space group Immm, lies 3 meV per atom below the crystal, which counts as a tie, and has nearly the same volume.", "The relaxed crystal is itself among the listed phases, one built by analogy with a form of La₂Ni₃.", "No lower state came from starting with parallel spins."]}, "run_times": {"relaxation_and_ground_state": ["The learned potential PET-MAD, first guess at the structure, which DFT may not use (10 atoms): 12 s on 4 vCPUs (Intel Xeon).", "Our DFT code, r²SCAN single point, 5 runs (10 atoms): from 21 s (48 k-points, spin-polarised) to 54 s (384 k-points) on 4 vCPUs (Intel Xeon), summing to 2.7 min.", "Our DFT code, r²SCAN relaxation (10 atoms, 180 k-points, 7 steps): 10 s on 16 vCPUs (AMD EPYC).", "Our DFT code, r²SCAN single point with band energies (10 atoms, 180 k-points, bands at 188 k-points): 17 s on 16 vCPUs (AMD EPYC).", "Our DFT code, r²SCAN single point with density of states (10 atoms, 108 k-points, 864-point k-mesh for the density of states): 8 s on 16 vCPUs (AMD EPYC).", "Our DFT code, r²SCAN+SOC single point with density of states (10 atoms, 108 k-points, 864-point k-mesh for the density of states): 39 s on 16 vCPUs (AMD EPYC).", "Together these used 31 vCPU-minutes."]}}